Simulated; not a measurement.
{"formula": "NiO2", "space_group": "P-3m1", "property": "Bader charges", "method": {"name": "r²SCAN+U+rVV10 (U = 2.4 eV on Ni), with Bader's analysis of the density", "program": "our DFT code", "known_error": "In our tests on over 100 crystals, our DFT code's and VASP's mean charges of an element differed by 0.01 e in the median, and by about 0.3 e at most, in perchlorates, where our DFT code's match a calculation with all the electrons."}, "notes": ["A Bader charge is not an oxidation state: in a salt it's usually smaller, and in an alloy it also counts how the atoms share the space.", "Our own script averages the atoms' charges, and gives any maximum of the density on a bond between two like atoms of a non-metal or metalloid to those atoms.", "The remaining notes are on the crystal's structure and ground state.", "In a compound of low-spin Fe, Co or Ni without moments, the gap in r²SCAN+U+rVV10 can be too wide as well as too narrow."], "values": {"mean_charges_e": {"Ni": 1.54, "O": -0.77}, "mean_basin_volumes_Å3": {"Ni": 6.7, "O": 11.1}}, "structure": {"cell": {"a": 2.77, "c": 4.35}, "sites": [["Ni", "1a", 0, 0, 0], ["O", "2d", "1/3", "2/3", 0.2171]], "relaxed_in": "r²SCAN+U+rVV10 (U = 2.4 eV on Ni)", "starting_structure": "a guess, made by putting other elements into another crystal's structure, and relaxing or resizing it with learned potentials"}, "ground_state": {"method": "r²SCAN+U+rVV10", "program": "our DFT code", "energy_above_hull_meV_per_atom": 156, "magnetic_order": "none"}, "notes_on_the_results": {"notes": ["The remaining notes are on the crystal's structure and ground state.", "The crystal's relaxation began in space group C2/m with 3 atoms in the primitive cell, and ended within 0.03 Å of the higher symmetry of space group P-3m1."]}, "run_times": {"this_property": ["Our DFT code, r²SCAN+U+rVV10 single point with Bader charges (3 atoms, 1,280 k-points): 10 s on 4 vCPUs (AMD EPYC)."]}}